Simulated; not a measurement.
{"title": "Selective deposition: the packing of a layer of BuPO₃H₂ [butylphosphonic acid] on hydroxylated monoclinic ZrO₂(-111), with 4.5 bridging OH per nm²", "series": [{"series": "Selective deposition: a layer of BuPO₃H₂ [butylphosphonic acid] on each surface", "what_changes": "the surface"}, {"series": "Selective deposition: a layer of each inhibitor on hydroxylated monoclinic ZrO₂(-111), with 4.5 bridging OH per nm²", "what_changes": "the inhibitor"}], "layer": "a layer of PC₄H₁₀O₃ from BuPO₃H₂, held by O–Zr bonds, in place of some of the face's OH", "equation": "BuPO₃H₂ + OH* → PC₄H₁₀O₃* + H₂O", "notation": "A star marks what is bound to the surface.", "method": {"slab": "The slab was cut from the bulk crystal, with 3 trilayers, of which the lowest is held. Water was split on it, at places that were sought with the learned potential PET-MAD and ranked in r²SCAN+rVV10. Its back has the same ending, which is held too. For this record DFT relaxed all but the 45 held atoms of the slab's 126 (Zr₃₆H₁₂O₇₈), in a periodic cell of 11.97 by 12.18 Å at 114° (1.33 nm²) that is 32.5 Å high.", "dft": "Plane-wave PAW DFT, with a cutoff of 540 eV (around which the plane waves fade out), the Γ point alone, Gaussian smearing of 0.01 eV and a dipole correction. Each gas is one molecule in a box, at the same cutoff. Structures were converged on r²SCAN+rVV10's own forces, nearly always to 0.04 eV/Å, and to 0.1 unless a doubt says otherwise, by our optimiser, in which a learned potential only chooses the next point. Each energy is then a single point with a search for lower electronic states, magnetic ones included. The values in HSE06-D3(BJ), optB88-vdW, rev-vdW-DF2 and ωB97M-V are such single points on r²SCAN+rVV10's structures, and not those methods' own minima or saddles.", "form": "Its form is the product of a first reaction on the clean face: condensation of its O–H with the face's O–H group. Our rule on r²SCAN+rVV10's rates picked it as the likeliest to last, of the forms that were calculated.", "search": "Molecules were added one at a time, from 476 starts in all, which the potential PET-MAD (PET-MAD-S 1.6, learned from r²SCAN without spin), with D3(BJ) added, relaxed and ranked. In that search each took the lowest site that was left, and the earlier ones kept theirs, though DFT may have preferred other sites at each coverage. The best were also annealed from 450 K with a second learned potential. At each listed coverage DFT took a few steps from the best few of each search, and relaxed the lowest. A lower packing may exist."}, "known_errors": ["This method's transition states missed our check against measurements: r²SCAN+rVV10 put 18 of 19, mostly of small molecules on silicon and metals, lower against the gas than experiments do, and was off by 0.38 eV on average (76% of their mean size, or 3.7 decades in a rate at 250 °C), and rev-vdW-DF2 by 0.30 eV (59%). A second check judged r²SCAN+rVV10's mean errors by pass marks that we fixed beforehand. Its measurements are mostly of small molecules, and its desorptions mostly of weakly bound ones, near 200 K. The 55 free-energy barriers to desorption from metals were 22% off, mostly too high, which passes, but is no better than guessing one value for all (rev-vdW-DF2 was 30% off, mostly too low, and misses). Without Au and Ag r²SCAN+rVV10's error is 32%, which would miss. The 31 on bare oxides and graphite were 18% off, which passes (rev-vdW-DF2 was 29% off, and misses). The 20 prefactors of desorption were 1.5 decades off, mostly too high, which only just passes, but is no better than guessing one value for all. The 16 free-energy barriers to a first reaction on metals were 26% off, mostly too low, which misses (rev-vdW-DF2 was 26% off, mostly too low, and misses). The 14 free-energy barriers to a layer's decomposition on metals were 51% off, mostly too high, which misses, and is no better than guessing one value for all (rev-vdW-DF2 was 50% off, and misses). The worst was four times too high, in a perfect layer that left its fragments no free site, and 3 more layers gave no value. The 10 chances that a precursor reacts at a collision were 4.2 decades off, too high in 8, which misses, and is no better than guessing one value for all (rev-vdW-DF2 was 4.0 decades off, too high in 8, and misses). About half of those references are our estimates from the dose that saturates a face, whereas the calculation is for its best site. The 12 chances that H₂ or CH₄ reacts at a collision with a metal were 1.6 decades off, too high in 12, which passes (rev-vdW-DF2 was 1.0 decades off, too high in 10, and passes). The 43 full layers' densities were 27% off, which misses. On metals the outcome was right for 42 of 43 molecules that react on heating, and 18 of 27 that leave whole, which misses. Another 5 of its slowest cases hadn't ended. No rate was checked for a precursor of Mo, Ru or Hf, on a native oxide, or for any precursor on a layer.", "Of 30 random early layers that were searched again, twice as hard and from another seed, 28 (nine on conductors) were compared in r²SCAN+rVV10, as the other two had since been given another form. The full layer's count changed in 10 (36%), by one molecule in seven and by two in three, so its density is rough. At the same coverage the mean energy of adding moved by 0.05 eV on average (4% of its mean size), either way. The first molecule's moved by over 0.1 eV in five, and by 0.69 eV (32%) at most.", "Every OH bridges two Zr, whereas half of those on the like face of HfO₂ are terminal, so the two differ in their sites as well as their cation.", "Every molecule takes one form, that of the first on the clean face, and counts only if it lies about as close to the face as that. Later reactions, such as further bonds to the face or cross-links, are left out, as are the barriers to adding each molecule. The cell holds a whole number of molecules, so the density comes in steps of 0.75 per nm². A real layer has disorder and gaps that so small a cell can't show.", "Energies are electronic ones, extrapolated to no smearing, with no zero-point, thermal or entropy terms and no spin–orbit coupling. They hold for this slab and coverage, and the slab's size wasn't varied for this case.", "These are calculated steps on ideal slabs, and no forecast of whether or where a film grows, even where the methods agree. A rule that we built on such steps called 22 of 50 published cases of selective deposition rightly (44%), where always saying “no selectivity” gets 25."], "coverages": {"about": "An energy of adding is the equation's, for each molecule that was added since the row before, and is negative where that is favourable. Heights are those of each molecule's top atom above the clean face's four highest heavy atoms. The hidden share and the widest opening (a circle's diameter) are of the molecules' van der Waals spheres, seen from straight above. The spacing is the mean distance to the nearest molecule's foot. Charges are Bader's, for each molecule's largest fragment. All but the energies are r²SCAN+rVV10's.", "in_order": [{"molecules": 0, "per_nm2": 0.0, "protons_on_the_face": {"O–H": 6}, "dipole_e_Å": -0.01, "levels_from_the_vacuum_eV": {"highest_filled": -6.53, "lowest_empty": -2.09}}, {"molecules": 1, "per_nm2": 0.8, "bonds_to_the_face": {"O–Zr": {"for_each_molecule": 2.0, "mean_Å": 2.2}}, "hydrogen_bonds": {"its O–H to the face's O": {"for_each_molecule": 1.0, "mean_Å": 1.8}}, "heights_Å": [4.2], "spacing_Å": 12.0, "hidden_share": 0.29, "widest_opening_Å": 7.2, "charge_e": -0.76, "protons_on_the_face": {"O–H": 5}, "dipole_e_Å": 0.08, "levels_from_the_vacuum_eV": {"highest_filled": -6.39, "lowest_empty": -1.97}}, {"molecules": 2, "per_nm2": 1.5, "bonds_to_the_face": {"O–Zr": {"for_each_molecule": 2.0, "mean_Å": 2.2}}, "heights_Å": [4.2, 5.2], "spacing_Å": 4.6, "hidden_share": 0.54, "widest_opening_Å": 6.2, "charge_e": -0.75, "protons_on_the_face": {"O–H": 4}, "dipole_e_Å": 0.38, "levels_from_the_vacuum_eV": {"highest_filled": -6.0, "lowest_empty": -1.58}}, {"molecules": 3, "per_nm2": 2.3, "bonds_to_the_face": {"O–Zr": {"for_each_molecule": 2.0, "mean_Å": 2.18}}, "hydrogen_bonds": {"its O–H to the face's O": {"for_each_molecule": 0.3, "mean_Å": 1.61}}, "heights_Å": [4.1, 4.4, 6.0], "spacing_Å": 5.0, "hidden_share": 0.8, "widest_opening_Å": 3.2, "charge_e": -0.74, "protons_on_the_face": {"O–H": 3}, "dipole_e_Å": 0.13, "levels_from_the_vacuum_eV": {"highest_filled": -6.33, "lowest_empty": -1.9}}, {"molecules": 4, "per_nm2": 3.0, "bonds_to_the_face": {"O–Zr": {"for_each_molecule": 2.2, "mean_Å": 2.19}, "P–Zr": {"for_each_molecule": 0.2, "mean_Å": 2.87}}, "hydrogen_bonds": {"the face's O–H to its O": {"for_each_molecule": 0.5, "mean_Å": 1.91}}, "formulas_after_protons_moved": {"PC₄H₁₀O₃": 3, "PC₄H₉O₃": 1}, "heights_Å": [4.4, 6.7, 6.8, 7.4], "spacing_Å": 4.4, "hidden_share": 0.86, "widest_opening_Å": 2.4, "charge_e": -0.91, "protons_on_the_face": {"O–H": 3}, "dipole_e_Å": 0.1, "levels_from_the_vacuum_eV": {"highest_filled": -6.37, "lowest_empty": -1.97}}, {"molecules": 5, "per_nm2": 3.8, "bonds_to_the_face": {"O–Zr": {"for_each_molecule": 2.4, "mean_Å": 2.27}, "P–Zr": {"for_each_molecule": 0.2, "mean_Å": 2.89}}, "hydrogen_bonds": {"the face's O–H to its O": {"for_each_molecule": 0.2, "mean_Å": 2.24}, "its O–H to the face's O": {"for_each_molecule": 0.2, "mean_Å": 2.16}}, "heights_Å": [6.4, 6.5, 6.8, 6.9, 7.5], "spacing_Å": 4.6, "hidden_share": 0.92, "widest_opening_Å": 1.6, "charge_e": -0.74, "protons_on_the_face": {"O–H": 1}, "dipole_e_Å": 0.45, "levels_from_the_vacuum_eV": {"highest_filled": -5.89, "lowest_empty": -1.48}}, {"molecules": 6, "is": "the full layer", "bonds_to_the_face": {"O–Zr": {"for_each_molecule": 2.5, "mean_Å": 2.25}, "P–Zr": {"for_each_molecule": 0.2, "mean_Å": 2.89}}, "hydrogen_bonds": {"the face's O–H to its O": {"for_each_molecule": 0.2, "mean_Å": 2.28}}, "formulas_after_protons_moved": {"PC₄H₁₀O₃": 3, "PC₄H₉O₃": 2, "PC₄H₁₁O₃": 1}, "heights_Å": [5.9, 6.7, 6.7, 6.8, 6.8, 7.6], "spacing_Å": 3.9, "hidden_share": 0.98, "widest_opening_Å": 0.8, "charge_e": -0.86, "protons_on_the_face": {"O–H": 1}, "dipole_e_Å": 0.5, "levels_from_the_vacuum_eV": {"highest_filled": -5.82, "lowest_empty": -1.47}}]}, "full_layer": {"criterion": "By our own criterion the layer is full once further molecules would each gain over 1.0 eV less than the first, on average. That is, roughly and within bounds of our own, how much more weakly a molecule could bind and still be taken up and stay at 200 °C.", "molecules": 6, "beyond": "The search saw no open site left of the sort that this form needs.", "count_by_each_method_among_the_listed_coverages": {"r²SCAN+rVV10": 6, "rev-vdW-DF2": 6, "optB88-vdW": 6, "HSE06-D3(BJ)": 6, "ωB97M-V": 6}}, "values": [{"quantity": "the energy of adding the first molecule"}, {"quantity": "the mean energy of adding a molecule, up to the full layer", "eV": {"r²SCAN+rVV10": -1.75, "rev-vdW-DF2": -1.55, "optB88-vdW": -1.78, "HSE06-D3(BJ)": -1.98, "ωB97M-V": -1.9}, "agreement": "The slab's 5 methods with dispersion agree on the sign, and span 0.43 eV, or 25% of r²SCAN+rVV10's value."}], "structure": {"about": "The full layer as r²SCAN+rVV10 relaxed it, in Å, without the hydrogens on carbon. The vacuum lies along +z.", "cell_in_the_plane": [[11.97, 0.0], [-4.98, 11.11]], "molecules": ["C 10.73 2.72 21.98; C 10.64 3.39 20.62; C 9.19 3.59 20.19; C 9.01 4.21 18.80; P 9.36 3.17 17.38; O 10.74 3.51 16.79; O 9.44 1.72 17.98; O 8.32 3.35 16.28; H 9.85 1.07 17.35", "C 9.51 11.00 21.67; C 8.36 11.50 20.81; C 8.36 10.96 19.37; C 7.59 11.92 18.48; P 7.41 11.55 16.72; O 5.95 11.09 16.52; O 7.70 12.90 15.98; O 8.40 10.48 16.24; H 8.68 13.84 16.68", "C 1.22 7.95 21.84; C 0.08 8.41 20.96; C -0.14 7.56 19.71; C 1.05 7.48 18.75; P 0.67 6.49 17.32; O 1.92 6.36 16.44; O 0.30 5.14 18.04; O -0.54 7.07 16.61; H -0.22 4.48 17.50", "C 8.02 7.52 22.04; C 8.46 7.46 20.58; C 7.27 7.27 19.65; C 7.63 7.35 18.16; P 6.42 6.55 17.13; O 6.95 6.36 15.70; O 6.22 5.17 17.81; O 5.12 7.32 16.93; H 5.70 4.47 17.28", "C 2.22 4.42 22.68; C 3.12 4.79 21.51; C 2.78 3.99 20.26; C 3.73 4.33 19.10; P 3.62 3.20 17.73; O 4.77 3.41 16.75; O 3.66 1.78 18.34; O 2.24 3.48 17.07; H 4.19 1.12 17.72", "C 9.76 -1.32 20.85; C 8.52 -0.60 20.35; C 8.17 -0.95 18.90; C 6.83 -0.33 18.53; P 6.40 -0.10 16.81; O 7.43 0.88 16.30; O 6.32 -1.33 15.87; O 4.90 0.31 16.81; H 8.90 -1.97 16.28"], "atoms_of_the_face_that_they_are_bonded_to": "Zr 1.55 1.73 13.93; Zr 2.14 9.17 13.97; Zr 7.87 5.43 13.98; Zr 7.65 2.05 14.46; Zr -3.66 9.48 14.25; Zr 2.02 5.77 14.35; Zr 5.24 10.81 14.42; Zr 4.54 3.31 14.46; Zr -1.11 7.10 14.53; Zr -1.35 3.65 14.64; Zr 5.05 7.26 14.68; Zr -0.69 11.01 14.70; O 3.93 9.16 15.32"}, "run_times": ["search for a layer's packing with the learned potential PET-MAD and D3(BJ), 7 runs (144 to 252 atoms): 8 to 1,226 s each on 32 vCPUs (AMD EPYC, Intel Xeon).", "r²SCAN+rVV10 relaxation, with the learned potential PET-MAD choosing the steps, 3 runs (126 to 206 atoms): 37 to 346 s each on 16 vCPUs (AMD EPYC).", "r²SCAN+rVV10 single point, with a search for lower electronic states, 9 runs (126 to 222 atoms): 130 to 223 s each on 16 vCPUs (AMD EPYC, Intel Xeon).", "anneals by molecular dynamics, and relaxations with a learned potential, and not DFT, 6 runs (142 to 222 atoms): 159 to 259 s each on one shared H100.", "r²SCAN+rVV10 start of a relaxation, with the learned potential PET-MAD choosing the steps, 30 runs (142 to 222 atoms): 48 to 138 s each on 16 vCPUs (AMD EPYC, Intel Xeon).", "r²SCAN+rVV10 relaxation of a molecule in the DFT code, with the learned potential PET-MAD choosing the steps, 2 runs (3 to 19 atoms): 21 to 40 s each on 8 vCPUs (AMD EPYC).", "r²SCAN+rVV10 single point of a molecule in the DFT code, with a search for lower electronic states, 2 runs (3 to 19 atoms): 17 to 58 s each on 8 vCPUs (AMD EPYC).", "search for a layer's weakest molecule with the learned potential PET-MAD and D3(BJ) (234 atoms): 331 s on 16 vCPUs (AMD EPYC).", "rev-vdW-DF2 single point, with a search for lower electronic states, 8 runs (126 to 222 atoms): 68 to 132 s each on 16 vCPUs (AMD EPYC).", "optB88-vdW single point, with a search for lower electronic states, 8 runs (126 to 222 atoms): 68 to 109 s each on 16 vCPUs (AMD EPYC, Intel Xeon).", "HSE06-D3(BJ) single point, with a search for lower electronic states, 5 runs (126 to 222 atoms): 22 to 24 s each on one H200.", "ωB97M-V single point, with a search for lower electronic states, 7 runs (126 to 222 atoms): 55 to 67 s each on one H200.", "HSE06-D3(BJ) single point, with a search for lower electronic states, 3 runs (158 to 206 atoms): 24 to 26 s each on one H100.", "ωB97M-V single point, with a search for lower electronic states (190 atoms): 66 s on one H100.", "rev-vdW-DF2 single point of a molecule in the DFT code, with a search for lower electronic states, 2 runs (3 to 19 atoms): 16 to 37 s each on 8 vCPUs (AMD EPYC).", "optB88-vdW single point of a molecule in the DFT code, with a search for lower electronic states, 2 runs (3 to 19 atoms): 14 to 42 s each on 8 vCPUs (AMD EPYC).", "HSE06-D3(BJ) single point of a molecule in the DFT code, with a search for lower electronic states (19 atoms): 9 s on one H200.", "ωB97M-V single point of a molecule in the DFT code, with a search for lower electronic states (19 atoms): 14 s on one H200.", "HSE06-D3(BJ) single point of a molecule in the DFT code, with a search for lower electronic states (3 atoms): 15 s on 8 vCPUs (AMD EPYC).", "ωB97M-V single point of a molecule in the DFT code, with a search for lower electronic states (3 atoms): 46 s on 8 vCPUs (AMD EPYC)."]}